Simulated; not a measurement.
{"formula": "BaFe2OS2", "space_group": "Pmmn", "property": "vacancy", "of": {"defect": "O vacancy", "charge": 0}, "method": {"name": "r²SCAN supercell, relaxed in a fixed cell", "program": "dft", "known_error": "In 25 pure metals the vacancy's energy was 0.3 eV from the measured one on average and up to 1.1 eV off, and O's in twelve oxides 0.8 eV and up to 1.9; no alloy or metallic compound was checked, and of magnetic compounds only two oxides, whose O vacancies were 0.3 and 0.9 eV too high."}, "notes": ["It is in an antiferromagnetic supercell of 72 atoms that repeats every 10.3 Å.", "In the compound the chemical potential of O is at most its element's, and wherever it is lower, the vacancy costs less by as much.", "Only the neutral defect was calculated, though in a crystal with a gap a charged one may cost less.", "The remaining notes are on the crystal's structure and ground state.", "r²SCAN can choose the wrong magnetic order, or give one to a crystal that really has none.", "r²SCAN puts the magnetic metals Cr, Fe and Co too low in energy beside many of their compounds, so this crystal's energy above the hull may be too high."], "caution": "The crystal's structure or ground state is in some doubt; see the notes after the results.", "values": {"formation_energy_with_its_atom_put_in_its_element_eV": 4.99, "the_same_with_no_atom_moved_eV": 5.45, "element_as": "O₂ molecules", "change_of_net_moment_muB": 0.0}, "structure": {"origin_choice": 2, "cell": {"a": 3.956, "b": 9.447, "c": 6.528}, "sites": [["Ba", "2a", 0.25, 0.25, 0.011], ["Fe", "4e", 0.25, 0.5729, 0.3872], ["O", "2b", 0.25, 0.75, 0.2607], ["S", "4e", 0.25, 0.5405, 0.7374]], "relaxed_in": "r²SCAN", "starting_structure": "a calculated one from the Materials Project"}, "ground_state": {"method": "r²SCAN", "program": "dft", "energy_above_hull_meV_per_atom": 16, "magnetic_order": "antiferromagnetic"}, "notes_on_the_results": {"notes": ["Relaxing moves the nearest atoms: 2 Fe by 0.45 Å outwards.", "The crystal's gap in r²SCAN is 0.56 eV, and the vacancy leaves 2.0 electrons in it, about 0.1 eV above the valence band.", "A learned potential (PET-OMat) gave DFT its first guess, and found no other low minimum by pushing the atoms around this vacancy. From the undistorted crystal, DFT reached the same energy.", "The remaining notes are on the crystal's structure and ground state.", "In its magnetic order, a distortion strains the crystal by up to 0.8% and shifts atoms by up to 0.04 Å, which is averaged out in the structure that is given.", "Without a U, the gap in r²SCAN of a compound with moments on an open d shell can be several times too narrow."]}, "run_times": {"this_property": ["The learned potential PET-OMat, relaxations of a supercell with a vacancy (71 atoms, 1 defect position): 2.2 min on 16 vCPUs (AMD EPYC).", "r²SCAN relaxation in a fixed cell, 3 runs (8 k-points, spin-polarised): from 2.1 min (72 atoms, 5 steps) to 5.8 min (71 atoms, 11 steps) on 16 vCPUs (Intel Xeon), summing to 13 min.", "r²SCAN single point, 4 runs (spin-polarised): from 16 s (24 atoms, 24 k-points) to 9.3 min (71 atoms, 36 k-points) on 16 vCPUs (Intel Xeon), summing to 12 min.", "Together these used 7.4 vCPU-hours.", "Its runs, timed or not, include those on the perfect crystal, but not any shared ones behind its element's energy."]}}